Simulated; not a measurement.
{"formula": "BaCu2F7", "space_group": "C2/c", "property": "magnetic moments under pressure", "method": {"name": "r²SCAN, from cells of slightly less and more volume with the shape and atoms relaxed, at 0 K", "program": "dft", "known_error": "In our tests of r²SCAN on three strongly magnetic metals, the net moment's fall with pressure was within 12% of the measured one in two of them, but three times too small in YFe₂, and in 29 crystals whose d ln m/d ln V was 1 or more, another meta-GGA found no magnetic order in half, and typically differed by a factor of two in the rest."}, "notes": ["The remaining notes are on the crystal's structure and ground state.", "Without a U, r²SCAN can turn an insulating oxide or halide with moments into a metal.", "r²SCAN can give a metal moments that are too large, or that the real one lacks, and can choose the wrong order."], "values": {"log_moment_slope_with_log_volume": 0.0, "hydrostatic_bulk_modulus_GPa": 72.3}, "structure": {"cell": {"a": 10.549, "b": 9.834, "c": 5.563, "beta": 118.2}, "sites": [["Ba", "4e", 0, 0.186, 0.25], ["Cu", "8f", 0.1881, 0.3912, 0.879], ["F", "4e", 0, 0.6868, 0.25], ["F", "8f", 0.1289, 0.044, 0.0097], ["F", "8f", 0.1294, 0.45, 0.506], ["F", "8f", 0.2485, 0.2174, 0.7735]], "relaxed_in": "r²SCAN", "starting_structure": "a guess, made by putting other elements into another crystal's structure, and relaxing or resizing it with learned potentials"}, "ground_state": {"method": "r²SCAN", "program": "dft", "energy_above_hull_meV_per_atom": 0, "magnetic_order": "antiferromagnetic"}, "notes_on_the_results": {"notes": ["With 2% less and more volume (steps of 0.02 in ln V), and the shape and atoms relaxed, in the same magnetic order, the pressure changes by +1.53 and −1.36 GPa, which is a bulk modulus of 72.3 GPa. Each 1% of volume changes a by 0.26%, b by 0.31% and c by 0.42%, and the angles too.", "The integral of the spin density's size, which is 0.31 μB per atom, changes by −0.01% when squeezed and by 0.00% when stretched, so d ln m/d ln V is 0.00."]}, "run_times": {"this_property": ["r²SCAN relaxation in a fixed cell, 7 runs (40 atoms, 192 k-points, spin-polarised): from 1.7 min (2 steps) to 2.8 min (4 steps) on 16 vCPUs (AMD EPYC), summing to 16 min."]}}